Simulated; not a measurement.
{"formula": "CaMg3Si4O12", "space_group": "C2", "property": "electronic permittivity and Born charges", "method": {"name": "HSE06 perturbation theory, with the ions held, on the structure from r²SCAN", "program": "dft", "known_error": "In our tests of HSE06 on 19 crystals without moments, the electronic permittivity was typically 2% from the measured one, and at worst 35% too low."}, "notes": ["The indices and the reflectance, at normal incidence, hold well below the gap and above the vibrations, and the polarisability is by Clausius and Mossotti's relation. A single permittivity is a mean over directions, and the single index and the reflectance follow from the mean electronic permittivity. The principal indices are listed lowest first, and the birefringence is their spread.", "Tensors have x along a and y in the plane of a and b, and a Born tensor is that of the atom at its site's listed position, with a row for each direction of the field. An element's sites are numbered in the structure's order.", "The structure's stability wasn't tested in HSE06.", "The remaining notes are on the crystal's structure and ground state.", "The gap in r²SCAN is typically 20 to 30% too narrow, by our tests."], "structure": {"cell": {"a": 9.721, "b": 8.889, "c": 5.247, "beta": 107.2}, "sites": [["Ca", "2a", 0, 0.0005, 0], ["Mg", "2a", 0, 0.6086, 0], ["Mg", "2b", 0, 0.447, 0.5], ["Mg", "2b", 0, 0.7966, 0.5], ["Si", "4c", 0.2068, 0.2908, 1.0033], ["Si", "4c", 0.2103, 0.1064, 0.5109], ["O", "4c", 0.1157, 0.6105, 0.3944], ["O", "4c", 0.1199, 0.7896, 0.8969], ["O", "4c", 0.1231, 0.4432, 0.8887], ["O", "4c", 0.1388, 0.9467, 0.4226], ["O", "4c", 0.1476, 0.2179, 0.2443], ["O", "4c", 0.1495, 0.1699, 0.7521]], "relaxed_in": "r²SCAN", "starting_structure": "a calculated one from the Materials Project"}, "values": {"electronic_permittivity": 2.73, "refractive_index": 1.65, "principal_refractive_indices": [1.642, 1.647, 1.666], "birefringence": 0.024, "reflectance_below_the_gap": 0.06, "electronic_polarisability_Å3_per_formula_unit": 18.9, "electronic_permittivity_tensor": [[2.7, 0, 0.02], [0, 2.71, 0], [0.02, 0, 2.77]], "born_charges_e": [{"site": "Ca", "mean": 2.38, "tensor": [[2.34, 0, 0.16], [0, 2.33, 0], [0.14, 0, 2.49]]}, {"site": "Mg1", "mean": 2.16, "tensor": [[2.2, 0, 0.05], [0, 2.22, 0], [0.05, 0, 2.06]]}, {"site": "Mg2", "mean": 2.16, "tensor": [[2.18, 0, 0.1], [0, 2.09, 0], [0.11, 0, 2.2]]}, {"site": "Mg3", "mean": 2.15, "tensor": [[2.19, 0, 0.07], [0, 2.18, 0], [0.03, 0, 2.07]]}, {"site": "Si1", "mean": 3.19, "tensor": [[3.06, -0.13, -0.04], [0.16, 3.11, -0.1], [-0.04, -0.01, 3.39]]}, {"site": "Si2", "mean": 3.17, "tensor": [[3.02, 0.23, -0.09], [-0.03, 3.02, 0.08], [-0.07, 0.08, 3.47]]}, {"site": "O1", "mean": -1.78, "tensor": [[-2.18, 0.04, -0.2], [-0.05, -1.53, -0.01], [-0.23, 0.02, -1.63]]}, {"site": "O2", "mean": -1.79, "tensor": [[-2.14, 0.01, -0.2], [0.14, -1.62, 0.03], [-0.2, 0, -1.62]]}, {"site": "O3", "mean": -1.74, "tensor": [[-1.6, 0.36, -0.13], [0.34, -1.97, 0.25], [-0.13, 0.14, -1.65]]}, {"site": "O4", "mean": -1.77, "tensor": [[-1.58, -0.33, -0.15], [-0.31, -1.96, -0.11], [-0.14, -0.05, -1.78]]}, {"site": "O5", "mean": -1.86, "tensor": [[-1.51, -0.26, 0.26], [-0.24, -1.74, 0.58], [0.26, 0.62, -2.32]]}, {"site": "O6", "mean": -1.83, "tensor": [[-1.52, 0.11, 0.35], [0.1, -1.71, -0.59], [0.38, -0.68, -2.27]]}]}, "ground_state": {"method": "r²SCAN", "program": "dft", "energy_above_hull_meV_per_atom": 16, "magnetic_order": "none"}, "run_times": {"this_property": ["HSE06 single point (20 atoms, 12 k-points): 9 s on 16 vCPUs (AMD EPYC).", "HSE06 DFPT permittivity and Born charges with their ground state (20 atoms, 12 k-points, further k-points of its own for the field's response): 45 s on 16 vCPUs (AMD EPYC).", "Together these used 14 vCPU-minutes."]}}